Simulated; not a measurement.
{"formula": "GdMgCuAs2", "space_group": "P3m1", "property": "effective masses", "method": {"name": "r²SCAN without spin–orbit coupling or phonons, as the bare bands' conductivity masses, averaged over each edge's carriers at 300 K", "program": "The DFT code and BoltzTraP2 26.3.1", "known_error": "We have no test on magnets, whose masses depend strongly on the functional."}, "notes": ["A carrier's mass is the harmonic mean over directions.", "The distance to the next band is the least at one k-point, among the states within 0.1 eV of the edge.", "The masses are averaged over magnetic domains.", "Spin–orbit coupling on its heavy atoms can change the masses markedly.", "The moments are held in their order, which a real crystal may have lost at 300 K. Another order, even of nearly the same energy, can halve or double a heavy mass.", "The remaining notes are on the crystal's structure and ground state.", "r²SCAN can choose the wrong magnetic order, or give one to a crystal that really has none."], "caution": "The crystal's structure or ground state is in some doubt; see the notes after the results.", "structure": {"cell": {"a": 4.174, "c": 6.907}, "sites": [["Gd", "1a", 0, 0, 0], ["Mg", "1b", "1/3", "2/3", 0.4006], ["Cu", "1c", "2/3", "1/3", 0.6673], ["As", "1b", "1/3", "2/3", 0.7696], ["As", "1c", "2/3", "1/3", 0.2617]], "relaxed_in": "r²SCAN", "starting_structure": "a calculated one, made by putting other elements into a structure from the Materials Project or the Crystallography Open Database and relaxing it with the learned potential PET-OMat"}, "values": {"electron_mass_mₑ": 0.62, "electron_masses_by_direction_mₑ": {"in the ab plane": 0.59, "along c": 0.69}, "electron_density_of_states_mass_mₑ": 1.2, "effective_density_of_conduction_states_at_300_K_per_cm3": 3.5e+19, "distance_to_the_next_conduction_band_of_its_spin_eV": 0.01, "hole_mass_mₑ": 0.38, "hole_masses_by_direction_mₑ": {"in the ab plane": 0.3, "along c": 0.84}, "hole_density_of_states_mass_mₑ": 0.67, "effective_density_of_valence_states_at_300_K_per_cm3": 1.4e+19, "distance_to_the_next_valence_band_of_its_spin_eV": 0.0}, "ground_state": {"method": "r²SCAN", "program": "dft", "energy_above_hull_meV_per_atom": 10, "magnetic_order": "antiferromagnetic", "kind_of_order_is_decided_in_this_method": false}, "notes_on_the_results": {"notes": ["The magnetic cell is twice as large as the crystal's primitive cell. That folds the bands, so the next band can be the same one, brought from another wavevector.", "The remaining notes are on the crystal's structure and ground state.", "The magnetic order is undecided, since the lowest states are too close to rank with confidence.", "The gap depends on the order: in r²SCAN and on the same k-points, another state, with a net moment of 7.0 μB per formula unit, has a gap that is 0.29 eV narrower.", "At its size, the gap in r²SCAN is typically 20 to 40% too narrow, by our tests, and can be under half the real one."]}, "run_times": {"this_property": ["r²SCAN single point with band energies, 6 runs (10 atoms, 288 k-points, spin-polarised): from 16 s (bands at 78 k-points) to 1.9 min (bands at 320 k-points) on 16 vCPUs, summing to 5.5 min.", "BoltzTraP2, band interpolation and Boltzmann transport (10 atoms, 10 bands, 622 irreducible k-points): 30 s on 4 vCPUs (AMD EPYC).", "Together these used 90 vCPU-minutes."]}}